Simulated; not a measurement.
{"formula": "Sc6MgAg5", "space_group": "Immm", "property": "Bader charges", "method": {"name": "r²SCAN, with Bader's analysis of the density", "program": "our DFT code", "known_error": "In our tests on over 100 crystals, our DFT code's and VASP's mean charges of an element differed by 0.01 e in the median, and by about 0.3 e at most, in perchlorates, where our DFT code's match a calculation with all the electrons."}, "notes": ["Sites are numbered by element in the order of the structure's list, and are given only where an element's atoms differ by 0.05 e or more.", "A Bader charge is not an oxidation state: in a salt it's usually smaller, and in an alloy it also counts how the atoms share the space.", "Our own script averages the atoms' charges, and gives any maximum of the density on a bond between two like atoms of a non-metal or metalloid to those atoms.", "Electrons between the atoms, as in an electride, count as an atom's unless the density has a maximum there."], "values": {"mean_charges_e": {"Sc": 1.47, "Mg": 0.92, "Ag": -1.95}, "charges_of_unlike_sites_e": {"Ag1": -2.13, "Ag2": -2.19, "Ag3": -1.62}, "mean_basin_volumes_Å3": {"Sc": 12.8, "Mg": 11.0, "Ag": 31.2}}, "structure": {"cell": {"a": 4.856, "b": 6.876, "c": 14.624}, "sites": [["Sc", "4g", 0, 0.2611, 0], ["Sc", "8l", 0, 0.2458, 0.3291], ["Mg", "2b", 0, 0.5, 0.5], ["Ag", "2c", 0.5, 0.5, 0], ["Ag", "4i", 0, 0, 0.1545], ["Ag", "4j", 0.5, 0, 0.333]], "relaxed_in": "r²SCAN", "starting_structure": "a calculated one from the Alexandria database"}, "ground_state": {"method": "r²SCAN", "program": "our DFT code", "energy_above_hull_meV_per_atom": 6, "magnetic_order": "none"}, "run_times": {"this_property": ["Our DFT code, r²SCAN single point with Bader charges (12 atoms, 432 k-points): 17 s on 16 vCPUs (AMD EPYC)."]}}